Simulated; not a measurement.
{"series": "The ions of Hf(NMe2)₄₋ₙ(OH)ₙ, in the gas", "what_changes": "the number of NMe2 ligands that OH replaces, n", "about": "These values are gathered from the members' own records, and the series may have further members that aren't given here. A pair of members is compared in the methods that have both. The methods disagree on it if two put it in opposite orders, each by more than any stated margin, and it's otherwise too close to tell if one is within that margin. Signs are counted likewise. A percentage is null where the mean size is within the margin. Agreement between methods doesn't show that they're right.", "quantities": [{"quantity": "the vertical ionisation energy, in eV", "methods_and_checks": ["Single points in PySCF, in a triple-zeta basis with diffuse functions (quadruple zeta for CCSD(T)), on ωB97X-D3(BJ) structures, with a shared spin–orbit shift and, unless the value is vertical, zero-point energy. A member may never have been made. The check that follows covers only the members that are marked as within it. On 24 measured vertical ionisation energies of transition metals' compounds (d⁰ and d¹⁰ halides and oxides, metallocenes and two carbonyls), ωB97M-V is off by a mean of 0.22 eV (2.3%), which passes the limit of 5% that was set beforehand, as do its trends."], "members": [{"member": "Hf(NMe2)4", "ωB97M-V": 7.58, "PBE0-D3(BJ)": 7.06, "r²SCAN-D4": 6.7, "B2GP-PLYP-D3(BJ)": 7.54}, {"member": "Hf(NMe2)3(OH)", "ωB97M-V": 7.81, "PBE0-D3(BJ)": 7.38, "r²SCAN-D4": 7.06, "B2GP-PLYP-D3(BJ)": 7.79}, {"member": "Hf(NMe2)2(OH)2", "ωB97M-V": 7.72, "PBE0-D3(BJ)": 7.31, "r²SCAN-D4": 7.07, "B2GP-PLYP-D3(BJ)": 7.56}, {"member": "Hf(NMe2)(OH)3", "ωB97M-V": 7.99, "PBE0-D3(BJ)": 7.85, "r²SCAN-D4": 7.73, "B2GP-PLYP-D3(BJ)": 8.01, "CCSD(T)": 8.11}, {"member": "Hf(OH)4", "ωB97M-V": 11.08, "PBE0-D3(BJ)": 10.52, "r²SCAN-D4": 10.05, "B2GP-PLYP-D3(BJ)": 11.11, "CCSD(T)": 11.25}], "agreement": {"margin": 0.05, "all methods": {"on_each_member's_sign": {"agree": 5, "disagree": 0}, "on_each_pair's_order": {"agree": 8, "disagree": 0, "too_close_to_tell": 2}}, "PBE0-D3(BJ) against ωB97M-V": {"on_each_member's_sign": {"agree": 5, "disagree": 0}, "on_each_pair's_order": {"agree": 10, "disagree": 0}, "mean_difference": -0.412, "mean_absolute_difference_as_percent_of_the_mean_size": 4.9, "mean_absolute_difference_in_changes_between_members_as_percent_of_their_mean_size": 13.1}, "r²SCAN-D4 against ωB97M-V": {"on_each_member's_sign": {"agree": 5, "disagree": 0}, "on_each_pair's_order": {"agree": 9, "disagree": 0, "too_close_to_tell": 1}, "mean_difference": -0.714, "mean_absolute_difference_as_percent_of_the_mean_size": 8.5, "mean_absolute_difference_in_changes_between_members_as_percent_of_their_mean_size": 24.3}, "B2GP-PLYP-D3(BJ) against ωB97M-V": {"on_each_member's_sign": {"agree": 5, "disagree": 0}, "on_each_pair's_order": {"agree": 9, "disagree": 0, "too_close_to_tell": 1}, "mean_difference": -0.034, "mean_absolute_difference_as_percent_of_the_mean_size": 0.6, "mean_absolute_difference_in_changes_between_members_as_percent_of_their_mean_size": 6.1}, "CCSD(T) against ωB97M-V": {"on_each_member's_sign": {"agree": 2, "disagree": 0}, "on_each_pair's_order": {"agree": 1, "disagree": 0}, "mean_difference": 0.145, "mean_absolute_difference_as_percent_of_the_mean_size": 1.5, "mean_absolute_difference_in_changes_between_members_as_percent_of_their_mean_size": 1.6}}}, {"quantity": "the adiabatic ionisation energy, in eV", "methods_and_checks": ["Single points in PySCF, in a triple-zeta basis with diffuse functions (quadruple zeta for CCSD(T)), on ωB97X-D3(BJ) structures, with a shared spin–orbit shift and, unless the value is vertical, zero-point energy. A member may never have been made. Each ion has the lowest form that any start reached. Other isomers weren't searched for, and may lie lower. The check that follows covers only the members that are marked as within it. On 23 measured adiabatic ionisation energies of transition metals' compounds (small oxides, carbonyls, Cp compounds and three monofluorides), ωB97M-V is off by a mean of 0.22 eV (2.9%), which passes the limit of 5% that was set beforehand, as do its trends."], "members": [{"member": "Hf(NMe2)4", "ωB97M-V": 6.95, "PBE0-D3(BJ)": 6.75, "r²SCAN-D4": 6.57, "B2GP-PLYP-D3(BJ)": 6.89}, {"member": "Hf(NMe2)3(OH)", "ωB97M-V": 7.09, "PBE0-D3(BJ)": 6.86, "r²SCAN-D4": 6.72, "B2GP-PLYP-D3(BJ)": 7.04}, {"member": "Hf(NMe2)2(OH)2", "ωB97M-V": 7.13, "PBE0-D3(BJ)": 6.86, "r²SCAN-D4": 6.69, "B2GP-PLYP-D3(BJ)": 7.08}, {"member": "Hf(NMe2)(OH)3", "ωB97M-V": 7.42, "PBE0-D3(BJ)": 7.3, "r²SCAN-D4": 7.22, "B2GP-PLYP-D3(BJ)": 7.44, "CCSD(T)": 7.51}, {"member": "Hf(OH)4", "ωB97M-V": 10.46, "PBE0-D3(BJ)": 10.22, "r²SCAN-D4": 10.09, "B2GP-PLYP-D3(BJ)": 10.53, "CCSD(T)": 10.63}], "agreement": {"margin": 0.05, "all methods": {"on_each_member's_sign": {"agree": 5, "disagree": 0}, "on_each_pair's_order": {"agree": 9, "disagree": 0, "too_close_to_tell": 1}}, "PBE0-D3(BJ) against ωB97M-V": {"on_each_member's_sign": {"agree": 5, "disagree": 0}, "on_each_pair's_order": {"agree": 9, "disagree": 0, "too_close_to_tell": 1}, "mean_difference": -0.212, "mean_absolute_difference_as_percent_of_the_mean_size": 2.7, "mean_absolute_difference_in_changes_between_members_as_percent_of_their_mean_size": 4.6}, "r²SCAN-D4 against ωB97M-V": {"on_each_member's_sign": {"agree": 5, "disagree": 0}, "on_each_pair's_order": {"agree": 9, "disagree": 0, "too_close_to_tell": 1}, "mean_difference": -0.352, "mean_absolute_difference_as_percent_of_the_mean_size": 4.5, "mean_absolute_difference_in_changes_between_members_as_percent_of_their_mean_size": 6.7}, "B2GP-PLYP-D3(BJ) against ωB97M-V": {"on_each_member's_sign": {"agree": 5, "disagree": 0}, "on_each_pair's_order": {"agree": 9, "disagree": 0, "too_close_to_tell": 1}, "mean_difference": -0.014, "mean_absolute_difference_as_percent_of_the_mean_size": 0.6, "mean_absolute_difference_in_changes_between_members_as_percent_of_their_mean_size": 4.5}, "CCSD(T) against ωB97M-V": {"on_each_member's_sign": {"agree": 2, "disagree": 0}, "on_each_pair's_order": {"agree": 1, "disagree": 0}, "mean_difference": 0.13, "mean_absolute_difference_as_percent_of_the_mean_size": 1.5, "mean_absolute_difference_in_changes_between_members_as_percent_of_their_mean_size": 2.6}}}, {"quantity": "the adiabatic electron affinity, in eV", "methods_and_checks": ["Single points in PySCF, in a triple-zeta basis with diffuse functions (quadruple zeta for CCSD(T)), on ωB97X-D3(BJ) structures, with a shared spin–orbit shift and, unless the value is vertical, zero-point energy. A member may never have been made. Each ion has the lowest form that any start reached. Other isomers weren't searched for, and may lie lower. The check that follows covers only the members that are marked as within it. On 36 measured adiabatic electron affinities of transition metals' compounds (mostly oxides and carbonyls, with only two halides), ωB97M-V is off by a mean of 0.20 eV (9.8%), which passes the limit of 12% that was set beforehand, as do its trends."], "members": [{"member": "Hf(NMe2)4", "note": "In ωB97M-V the anion lies above the neutral and a free electron, so it's at best metastable.", "ωB97M-V": -0.72, "PBE0-D3(BJ)": -0.66, "r²SCAN-D4": -0.55, "B2GP-PLYP-D3(BJ)": -0.73}, {"member": "Hf(NMe2)3(OH)", "note": "In ωB97M-V the anion lies above the neutral and a free electron, so it's at best metastable. Hf(NMe2)3(OH)⁻ holds its electron so weakly that more diffuse functions might bind it markedly more.", "ωB97M-V": -0.69, "PBE0-D3(BJ)": -0.54, "r²SCAN-D4": -0.48, "B2GP-PLYP-D3(BJ)": -0.64}, {"member": "Hf(NMe2)2(OH)2", "note": "No form of Hf(NMe2)2(OH)2⁻ was found that holds its electron and lies less than 1 eV above Hf(NMe2)2(OH)2, in ωB97X-D3(BJ) and without zero-point energy."}, {"member": "Hf(NMe2)(OH)3", "note": "No form of Hf(NMe2)(OH)3⁻ was found that holds its electron and lies less than 1 eV above Hf(NMe2)(OH)3, in ωB97X-D3(BJ) and without zero-point energy."}, {"member": "Hf(OH)4", "note": "No form of Hf(OH)4⁻ was found that holds its electron and lies less than 1 eV above Hf(OH)4, in ωB97X-D3(BJ) and without zero-point energy."}], "agreement": {"margin": 0.05, "all methods": {"on_each_member's_sign": {"agree": 2, "disagree": 0}, "on_each_pair's_order": {"agree": 0, "disagree": 0, "too_close_to_tell": 1}}, "PBE0-D3(BJ) against ωB97M-V": {"on_each_member's_sign": {"agree": 2, "disagree": 0}, "on_each_pair's_order": {"agree": 0, "disagree": 0, "too_close_to_tell": 1}, "mean_difference": 0.105, "mean_absolute_difference_as_percent_of_the_mean_size": 14.9, "mean_absolute_difference_in_changes_between_members_as_percent_of_their_mean_size": null}, "r²SCAN-D4 against ωB97M-V": {"on_each_member's_sign": {"agree": 2, "disagree": 0}, "on_each_pair's_order": {"agree": 0, "disagree": 0, "too_close_to_tell": 1}, "mean_difference": 0.19, "mean_absolute_difference_as_percent_of_the_mean_size": 27.0, "mean_absolute_difference_in_changes_between_members_as_percent_of_their_mean_size": null}, "B2GP-PLYP-D3(BJ) against ωB97M-V": {"on_each_member's_sign": {"agree": 2, "disagree": 0}, "on_each_pair's_order": {"agree": 0, "disagree": 0, "too_close_to_tell": 1}, "mean_difference": 0.02, "mean_absolute_difference_as_percent_of_the_mean_size": 4.3, "mean_absolute_difference_in_changes_between_members_as_percent_of_their_mean_size": null}}}, {"quantity": "the peak of the total cross section for ionisation by electrons, in Å²", "methods_and_checks": ["The binary-encounter-Bethe (BEB) model, on PySCF's Hartree–Fock orbitals with its threshold moved to DFT's ionisation energy, or on G₀W₀'s levels from ωB97X-D3(BJ). Both have core potentials beyond Ne. On 1 measured peak cross section of a transition metal's compound, BEB on Hartree–Fock's levels is off by 0.30 Å² (2.0%), but that is too few to judge."], "members": [{"member": "Hf(NMe2)4", "BEB on Hartree–Fock's levels": 35.7, "BEB on G₀W₀'s levels": 40.8}, {"member": "Hf(NMe2)3(OH)", "BEB on Hartree–Fock's levels": 29.7, "BEB on G₀W₀'s levels": 33.7}, {"member": "Hf(NMe2)2(OH)2", "BEB on Hartree–Fock's levels": 23.1, "BEB on G₀W₀'s levels": 26.7}, {"member": "Hf(NMe2)(OH)3", "BEB on Hartree–Fock's levels": 17.0, "BEB on G₀W₀'s levels": 19.7}, {"member": "Hf(OH)4", "BEB on Hartree–Fock's levels": 11.1, "BEB on G₀W₀'s levels": 12.8}], "agreement": {"BEB on G₀W₀'s levels against BEB on Hartree–Fock's levels": {"on_each_member's_sign": {"agree": 5, "disagree": 0}, "on_each_pair's_order": {"agree": 10, "disagree": 0}, "mean_difference": 3.42, "mean_absolute_difference_as_percent_of_the_mean_size": 14.7, "mean_absolute_difference_in_changes_between_members_as_percent_of_their_mean_size": 13.1}}}, {"quantity": "the mean static electronic polarisability, in Å³", "methods_and_checks": ["ωB97M-V without its VV10 term, in PySCF, with all electrons in x2c-TZVPPall and diffuse functions. The polarisability is the electronic part alone, from the dipole in small static fields. The check that follows covers only the members that are marked as within it. On 16 measured polarisabilities (of hydrides, halides, three metallocenes and OsO4), ωB97M-V is off by a mean of 0.31 Å³ (3.6%), which passes the limit of 6% that was set beforehand, as do its trends."], "members": [{"member": "Hf(NMe2)4", "ωB97M-V": 27.3}, {"member": "Hf(NMe2)3(OH)", "ωB97M-V": 22.6}, {"member": "Hf(NMe2)2(OH)2", "ωB97M-V": 17.8}, {"member": "Hf(NMe2)(OH)3", "ωB97M-V": 13.0}, {"member": "Hf(OH)4", "ωB97M-V": 8.18}]}]}